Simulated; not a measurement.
{"formula": "Cu8O7", "space_group": "Cm", "property": "magnetic moments under pressure", "method": {"name": "r²SCAN, from cells of slightly less and more volume with the shape and atoms relaxed, at 0 K", "program": "dft", "known_error": "In our tests of r²SCAN on three strongly magnetic metals, the net moment's fall with pressure was within 12% of the measured one in two of them, but three times too small in YFe₂, and in 29 crystals whose d ln m/d ln V was 1 or more, another meta-GGA found no magnetic order in half, and typically differed by a factor of two in the rest."}, "notes": ["The remaining notes are on the crystal's structure and ground state.", "r²SCAN binds monovalent Cu in oxides too weakly against divalent Cu and the metal, by about 0.1 eV for each Cu atom in our test against measurement. So it makes Cu₂O unstable against CuO and Cu, though the real one is stable.", "Without a U, r²SCAN can turn an insulating oxide or halide with moments into a metal.", "r²SCAN can give a metal moments that are too large, or that the real one lacks, and can choose the wrong order."], "caution": "The crystal's structure or ground state is in some doubt; see the notes after the results.", "structure": {"cell": {"a": 11.775, "b": 5.762, "c": 5.724, "beta": 120.57}, "sites": [["Cu", "2a", 0, 0, 0], ["Cu", "2a", 0.2394, 0, 0.4792], ["Cu", "2a", 0.4833, 0, 0.0041], ["Cu", "2a", 0.7452, 0, 0.5123], ["Cu", "4b", 0.2365, 0.2459, 0.0183], ["Cu", "4b", 0.4941, 0.25, 0.5019], ["O", "2a", 0.0627, 0, 0.369], ["O", "2a", 0.2993, 0, 0.9114], ["O", "2a", 0.4199, 0, 0.6184], ["O", "2a", 0.5601, 0, 0.3906], ["O", "2a", 0.6704, 0, 0.1207], ["O", "2a", 0.8089, 0, 0.8906], ["O", "2a", 0.932, 0, 0.6249]], "relaxed_in": "r²SCAN", "starting_structure": "a calculated one from the Materials Project"}, "values": {"log_moment_slope_with_log_volume": 0.31, "hydrostatic_bulk_modulus_GPa": 119}, "ground_state": {"method": "r²SCAN", "program": "dft", "energy_above_hull_meV_per_atom": 76, "magnetic_order": "ferrimagnetic", "kind_of_order_is_decided_in_this_method": false}, "notes_on_the_results": {"notes": ["With 2% less and more volume (steps of 0.02 in ln V), and the shape and atoms relaxed, in the same magnetic order, the pressure changes by +2.45 and −2.32 GPa, which is a bulk modulus of 119 GPa. Each 1% of volume changes a by −0.08%, b by 0.43% and c by 0.50%, and the angles too.", "The integral of the spin density's size, which is 0.34 μB per atom, changes by −0.65% when squeezed and by +0.61% when stretched, so d ln m/d ln V is 0.31.", "The remaining notes are on the crystal's structure and ground state.", "The magnetic order is undecided, since the lowest states are too close to rank with confidence."]}, "run_times": {"this_property": ["r²SCAN relaxation in a fixed cell, 9 runs (15 atoms, 576 k-points, spin-polarised): from 60 s (2 steps) to 2.9 min (4 steps) on 16 vCPUs (AMD EPYC), summing to 18 min."]}}